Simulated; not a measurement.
{"formula": "BaTeSe4", "space_group": "C2/c", "property": "plasma frequency and Fermi velocity", "method": {"name": "r²SCAN+rVV10", "program": "The DFT code and BoltzTraP2 26.3.1", "known_error": "In our tests on 28 metals, its plasma frequencies missed the measured ones by 13% in the median and were mostly too high, most of all in the magnets Fe and FeSn, at 1.7 and 2.6 times the measured."}, "caution": "Some of these results are doubtful; see the notes after them.", "structure": {"cell": {"a": 12.05, "b": 5.174, "c": 12.04, "beta": 97.25}, "sites": [["Ba", "4e", 0, 0.1722, 0.25], ["Te", "4c", 0.25, 0.25, 0], ["Se", "8f", 0.0149, 0.2251, 0.9779], ["Se", "8f", 0.2312, 0.2215, 0.7655]], "relaxed_in": "r²SCAN+rVV10", "starting_structure": "a calculated one from the Alexandria database"}, "values": {"plasma_frequency_eV": null, "rms_fermi_velocity_1e5_m_per_s": null, "resistivity_times_mean_free_path_1e-16_ohm_m2": null}, "ground_state": {"method": "r²SCAN+rVV10", "program": "dft", "energy_above_hull_meV_per_atom": 90, "magnetic_order": "none"}, "notes_on_the_results": {"notes": ["The sums over the Fermi surface are at 300 K, without spin–orbit coupling. The plasma frequency is Drude's, unscreened. All electrons are taken to have one mean free path λ, which isn't calculated. Correlations that make electrons heavier are left out. The figures below failed a check, so they are only a guide, and aren't given as values.", "The plasma frequency is 2.68 eV along b, 0.79 at 2° from [101] and 0.54 at 2° from [10−1], with a root mean square of 1.64. The root-mean-square velocity is 5.50 × 10⁵ m/s. On their own k-mesh, these sums have 0.11 states per eV and atom at the Fermi level.", "The resistivity times λ is 59.6 × 10⁻¹⁶ Ω m² along b, 260 at 9° from [101] and 489 at 9° from [10−1], with a harmonic mean of 132.", "These figures aren't settled: between the two densest k-meshes that were used, the lowest, the middle and the highest plasma frequency differ by 0.10, 0.18 and 0.31 eV, and their root mean square by 13%.", "These figures fail our check of the slopes at some points, where the interpolated ones are about 17% too shallow.", "The remaining notes are on the crystal's structure and ground state.", "The ground state's bands, in r²SCAN+rVV10, touch or overlap only slightly, and that functional can close a real gap."]}, "run_times": {"this_property": ["r²SCAN+rVV10 single point with band energies, 17 runs (12 atoms, 72 k-points): from 14 s (bands at 64 k-points) to 2.0 min (bands at 1,675 k-points) on 16 vCPUs (AMD EPYC), summing to 18 min.", "BoltzTraP2, band interpolation and Boltzmann transport, 4 runs (12 atoms, 5 bands): from 3 s (64 irreducible k-points) to 9 s (1,234 irreducible k-points) on 4 vCPUs (AMD EPYC), summing to 20 s.", "BoltzTraP2, band interpolation and Boltzmann transport, 2 runs (12 atoms, 5 bands): 34 s (3,350 irreducible k-points) and 4.8 min (9,673 irreducible k-points) on 32 vCPUs (AMD EPYC).", "Together these used 7.8 vCPU-hours."]}}